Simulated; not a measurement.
{"formula": "CaNb2O4", "space_group": "Pbcm", "property": "electronic permittivity and Born charges", "method": {"name": "HSE06 perturbation theory, with the ions held, on the structure from r²SCAN", "program": "dft", "known_error": "In our tests of HSE06 on 19 crystals without moments, the electronic permittivity was typically 2% from the measured one, and at worst 35% too low."}, "notes": ["The indices and the reflectance, at normal incidence, hold well below the gap and above the vibrations, and the polarisability is by Clausius and Mossotti's relation. A single permittivity is a mean over directions, and the single index and the reflectance follow from the mean electronic permittivity. The principal indices are listed lowest first, and the birefringence is their spread.", "Tensors have x along a and y in the plane of a and b, and a Born tensor is that of the atom at its site's listed position, with a row for each direction of the field. An element's sites are numbered in the structure's order.", "The structure's stability wasn't tested in HSE06.", "The remaining notes are on the crystal's structure and ground state.", "The gap in r²SCAN is typically 20 to 30% too narrow, by our tests."], "structure": {"cell": {"a": 5.058, "b": 11.896, "c": 5.844}, "sites": [["Ca", "4d", 0.1914, 0.0038, 0.25], ["Nb", "4c", 0.3441, 0.25, 0], ["Nb", "4d", 0.1596, 0.7463, 0.25], ["O", "4d", 0.4859, 0.8565, 0.25], ["O", "4d", 0.494, 0.6401, 0.25], ["O", "8e", 0.0075, 0.1378, 0.5043]], "relaxed_in": "r²SCAN", "starting_structure": "a measured one from the Crystallography Open Database"}, "values": {"electronic_permittivity": 7.71, "refractive_index": 2.78, "principal_refractive_indices": [1.936, 3.107, 3.118], "birefringence": 1.182, "reflectance_below_the_gap": 0.221, "electronic_polarisability_Å3_per_formula_unit": 14.5, "electronic_permittivity_tensor": [[9.72, 0, 0], [0, 3.75, 0], [0, 0, 9.65]], "born_charges_e": [{"site": "Ca", "mean": 2.69, "tensor": [[2.04, 0.02, 0], [0.03, 4.04, 0], [0, 0, 2.01]]}, {"site": "Nb1", "mean": 2.11, "tensor": [[2.39, 0, 0], [0, 1.34, 0.08], [0, 0.14, 2.61]]}, {"site": "Nb2", "mean": 2.21, "tensor": [[2.75, 0, 0], [0.01, 1.35, 0], [0, 0, 2.53]]}, {"site": "O1", "mean": -1.7, "tensor": [[-1.89, 0.36, 0], [0.25, -1.54, 0], [0, 0, -1.68]]}, {"site": "O2", "mean": -1.77, "tensor": [[-1.98, 0.25, 0], [0.25, -1.57, 0], [0, 0, -1.76]]}, {"site": "O3", "mean": -1.77, "tensor": [[-1.65, -0.04, 0.08], [-0.01, -1.81, 0.04], [0.1, 0.05, -1.86]]}]}, "ground_state": {"method": "r²SCAN", "program": "dft", "energy_above_hull_meV_per_atom": 0, "magnetic_order": "none"}, "notes_on_the_results": {"notes": ["The field's k-mesh was a little too coarse. So the response is corrected by two thirds of the change that r²SCAN shows from that mesh to a converged one, since HSE06's electronic permittivity changed by about that share in our tests. Uncorrected, its mean is 7.67."]}, "run_times": {"this_property": ["HSE06 single point (28 atoms, 18 k-points): 2.0 min on 16 vCPUs (Intel Xeon).", "HSE06 DFPT permittivity and Born charges with their ground state (28 atoms, 18 k-points): 14 min on 16 vCPUs (AMD EPYC).", "r²SCAN DFPT permittivity and Born charges with their ground state, 2 runs (28 atoms): 64 s (18 k-points) and 12 min (48 k-points, 720-point k-mesh for the field's response in a reduced basis) on 16 vCPUs (AMD EPYC).", "Together these used 7.7 vCPU-hours."]}}